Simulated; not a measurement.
{"series": "Substitutes for Ga, and its vacancy, at the 30° Shockley partial (As core) in GaAs", "what_changes": "the defect", "about": "These values are gathered from the members' own records, and the series may have further members that aren't given here. A pair of members is compared in the methods that have both. The methods disagree on it if two put it in opposite orders, each by more than any stated margin, and it's otherwise too close to tell if one is within that margin. Signs are counted likewise. A percentage is null where the mean size is within the margin. Agreement between methods doesn't show that they're right.", "quantities": [{"quantity": "the binding energy at the best place found, with the Fermi level at mid-gap unless a note says otherwise, in eV (positive for attraction)", "methods_and_checks": ["Plane-wave PAW DFT, on periodic arrays of dislocations 1 to 4 nm apart. r²SCAN relaxed the structures, and the other methods are single points. This kind of calculation missed its small check against measurements. In Si, r²SCAN binds neutral O 44% and neutral B 90% more strongly than measured, and neutral Au 53% more weakly, though measurements average over sites. A weaker check of sites, mostly against images of nitride alloys, passed with 9 of 10: in eight cases in GaN, AlN and diamond (four from one experiment) r²SCAN puts the solute on the observed side of the core, as its size alone would, and in GaN it picks the dislocation that gathers more Al, but not the one that gathers more Mg. Binding energies in other hosts, and the charge levels, are unchecked."], "members": [{"member": "vacancy", "note": "Its charge is −2 at the core and −2 in the perfect crystal. Its record lists doubts.", "r²SCAN": 1.16, "HSE06": 1.21, "dielectric-dependent r²SCAN hybrid": 1.22}, {"member": "Be", "note": "Its charge is −1 at the core and −1 in the perfect crystal. Its record lists doubts."}, {"member": "B", "r²SCAN": 0.31, "HSE06": 0.33, "dielectric-dependent r²SCAN hybrid": 0.32}, {"member": "C", "note": "Its charge is −1 at the core and +1 in the perfect crystal. The guest has left its site and is bonded to Ga, as when it changes places with a neighbour, both at the core and in the perfect crystal. Its record lists doubts.", "r²SCAN": 1.01, "HSE06": 0.96, "dielectric-dependent r²SCAN hybrid": 1.04}, {"member": "Mg", "note": "Its charge is −1 at the core and −1 in the perfect crystal. Its record lists doubts.", "r²SCAN": 0.56}, {"member": "Al", "note": "Its record lists doubts.", "r²SCAN": 0.02, "HSE06": 0.01, "dielectric-dependent r²SCAN hybrid": 0.02}, {"member": "Si", "note": "Its charge is +1 at the core and +1 in the perfect crystal. Its record lists doubts.", "r²SCAN": 0.07, "HSE06": 0.08, "dielectric-dependent r²SCAN hybrid": 0.07}, {"member": "P", "note": "Its charge is 0 at the core and +1 in the perfect crystal. The guest has left its site and is bonded to Ga, as when it changes places with a neighbour, both at the core and in the perfect crystal.", "r²SCAN": 0.92, "HSE06": 0.95, "dielectric-dependent r²SCAN hybrid": 0.95}, {"member": "Ti", "note": "Its charge is −2 at the core and 0 in the perfect crystal. Its record lists doubts."}, {"member": "Cr", "note": "Its charge is −1 at the core and −1 in the perfect crystal. Its record lists doubts.", "r²SCAN": 1.09, "HSE06": 1.14, "dielectric-dependent r²SCAN hybrid": 1.13}, {"member": "Mn", "note": "Its charge is −1 at the core and −1 in the perfect crystal. Its record lists doubts.", "r²SCAN": 0.52, "HSE06": 0.56}, {"member": "Fe", "note": "Its charge is −1 at the core and −1 in the perfect crystal. Its record lists doubts.", "HSE06": 0.54, "dielectric-dependent r²SCAN hybrid": 0.56}, {"member": "Ni", "note": "Its charge is −1 at the core and −1 in the perfect crystal. Its record lists doubts.", "r²SCAN": 0.61, "HSE06": 0.64, "dielectric-dependent r²SCAN hybrid": 0.61}, {"member": "Cu", "note": "Its charge is −2 at the core and −2 in the perfect crystal. Its record lists doubts."}, {"member": "Zn", "note": "Its charge is −1 at the core and −1 in the perfect crystal. Its record lists doubts.", "r²SCAN": 0.35, "HSE06": 0.38, "dielectric-dependent r²SCAN hybrid": 0.37}, {"member": "Ge", "note": "Its charge is +1 at the core and +1 in the perfect crystal. Its record lists doubts.", "r²SCAN": 0.01, "HSE06": 0.02, "dielectric-dependent r²SCAN hybrid": 0.01}, {"member": "As", "note": "Its charge is 0 at the core and +1 in the perfect crystal.", "r²SCAN": 0.84, "HSE06": 0.85, "dielectric-dependent r²SCAN hybrid": 0.86}, {"member": "Cd", "note": "Its charge is −1 at the core and −1 in the perfect crystal. Its record lists doubts.", "HSE06": 0.57}, {"member": "Sn", "note": "Its charge is −1 at the core and +1 in the perfect crystal. Its record lists doubts.", "HSE06": 0.01}, {"member": "Au", "note": "Its charge is −1 at the core and −1 in the perfect crystal. Its record lists doubts.", "r²SCAN": 1.07, "HSE06": 1.12, "dielectric-dependent r²SCAN hybrid": 1.12}]}]}